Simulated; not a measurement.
{"formula": "Fe2NbGa", "space_group": "P4/mmm", "property": "plasma frequency and Fermi velocity", "method": {"name": "r²SCAN", "program": "The DFT code and BoltzTraP2 26.3.1", "known_error": "In our tests on 28 metals, its plasma frequencies missed the measured ones by 13% in the median and were mostly too high, most of all in the magnets Fe and FeSn, at 1.7 and 2.6 times the measured."}, "notes": ["BoltzTraP2 interpolated the bands from 1152 irreducible k-points. The sums over the Fermi surface are at 300 K, without spin–orbit coupling. The plasma frequency is Drude's, unscreened. All electrons are taken to have one mean free path λ, which isn't calculated. Correlations that make electrons heavier are left out.", "These are the figures of the magnetic order that is given, and can change much with that order.", "The remaining notes are on the crystal's structure and ground state.", "r²SCAN puts the magnetic metals Cr, Fe and Co too low in energy beside many of their compounds, so one that has been made can seem unstable, most of all where that element is among its competing phases.", "r²SCAN can give a metal moments that are too large, or that the real one lacks, and can choose the wrong order."], "caution": "The crystal's structure or ground state is in some doubt; see the notes after the results.", "values": {"plasma_frequency_eV": 2.49, "rms_fermi_velocity_1e5_m_per_s": 3.02, "resistivity_times_mean_free_path_1e-16_ohm_m2": 27.3, "lowest_plasma_frequency_eV": 2.17, "highest_plasma_frequency_eV": 3.03, "resistivity_times_mean_free_path_along_best_axis_1e-16_ohm_m2": 21.3, "resistivity_times_mean_free_path_along_worst_axis_1e-16_ohm_m2": 31.7}, "structure": {"cell": {"a": 4.15, "c": 3.168}, "sites": [["Fe", "2e", 0, 0.5, 0.5], ["Nb", "1a", 0, 0, 0], ["Ga", "1c", 0.5, 0.5, 0]], "relaxed_in": "r²SCAN", "starting_structure": "a calculated one from the Open Quantum Materials Database"}, "ground_state": {"method": "r²SCAN", "program": "dft", "energy_above_hull_meV_per_atom": 131, "magnetic_order": "antiferromagnetic"}, "notes_on_the_results": {"notes": ["The plasma frequency is 2.17 eV in the ab plane and 3.03 along c, with a root mean square of 2.49. On their own k-mesh, these sums have 0.35 states per eV and atom at the Fermi level.", "The resistivity times λ is 31.7 × 10⁻¹⁶ Ω m² in the ab plane and 21.3 along c, with a harmonic mean of 27.3.", "The remaining notes are on the crystal's structure and ground state.", "Another structure of this formula, one from the Materials Project in space group Fm-3m, lies 40 meV per atom below the crystal."]}, "run_times": {"this_property": ["r²SCAN single point with band energies, 8 runs (8 atoms, 810 k-points, spin-polarised): from 10 s (bands at 75 k-points) to 51 s (bands at 320 k-points) on 16 vCPUs, summing to 3.1 min.", "BoltzTraP2, band interpolation and Boltzmann transport, 4 runs (8 atoms, 10 bands): from 6 s (75 irreducible k-points) to 22 s (1,152 irreducible k-points) on 4 vCPUs (Intel Xeon), summing to 41 s.", "Together these used 53 vCPU-minutes."]}}